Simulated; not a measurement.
{"formula": "Ti3Fe2Pd2As4", "space_group": "Pm", "property": "Bader charges", "method": {"name": "r²SCAN, with Bader's analysis of the density", "program": "our DFT code", "known_error": "In our tests on over 100 crystals, our DFT code's and VASP's mean charges of an element differed by 0.01 e in the median, and by about 0.3 e at most, in perchlorates, where our DFT code's match a calculation with all the electrons."}, "notes": ["Sites are numbered by element in the order of the structure's list, and are given only where an element's atoms differ by 0.05 e or more.", "A Bader charge is not an oxidation state: in a salt it's usually smaller, and in an alloy it also counts how the atoms share the space.", "Our own script averages the atoms' charges, and gives any maximum of the density on a bond between two like atoms of a non-metal or metalloid to those atoms.", "Electrons between the atoms, as in an electride, count as an atom's unless the density has a maximum there.", "The remaining notes are on the crystal's structure and ground state.", "r²SCAN puts the magnetic metals Cr, Fe and Co too low in energy beside many of their compounds, so one that has been made can seem unstable, most of all where that element is among its competing phases.", "r²SCAN can give a metal moments that are too large, or that the real one lacks, and can choose the wrong order."], "values": {"mean_charges_e": {"Ti": 1.44, "Fe": 0.16, "Pd": -0.47, "As": -0.93}, "charges_of_unlike_sites_e": {"Fe1": 0.2, "Fe2": 0.12, "Pd1": -0.39, "Pd2": -0.55, "As1": -0.8, "As2": -0.85, "As3": -0.95, "As4": -1.11}, "mean_basin_volumes_Å3": {"Ti": 10.4, "Fe": 12.4, "Pd": 18.0, "As": 21.0}}, "structure": {"cell": {"a": 6.369, "b": 3.737, "c": 7.402, "beta": 92.01}, "sites": [["Ti", "1a", 0, 0, 0], ["Ti", "1a", 0.4979, 0, 0.1309], ["Ti", "1b", 0.5941, 0.5, 0.5016], ["Fe", "1a", 0.4334, 0, 0.7777], ["Fe", "1b", 0.6595, 0.5, 0.8635], ["Pd", "1a", 0.9074, 0, 0.3808], ["Pd", "1b", 0.2055, 0.5, 0.2536], ["As", "1a", 0.3108, 0, 0.4639], ["As", "1a", 0.8149, 0, 0.6979], ["As", "1b", 0.2683, 0.5, 0.9202], ["As", "1b", 0.7832, 0.5, 0.1761]], "relaxed_in": "r²SCAN", "starting_structure": "a calculated one from the Open Quantum Materials Database"}, "ground_state": {"method": "r²SCAN", "program": "our DFT code", "energy_above_hull_meV_per_atom": 26, "magnetic_order": "ferromagnetic"}, "run_times": {"this_property": ["Our DFT code, r²SCAN single point with Bader charges (11 atoms, 504 k-points, spin-polarised): 2.0 min on 16 vCPUs (AMD EPYC)."]}}